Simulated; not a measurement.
{"formula": "Ba3CeZrS6", "space_group": "R-3c", "property": "lattice thermal conductivity", "of": {"temperature_K": 600}, "method": {"name": "the phonons' Boltzmann equation with three-phonon, four-phonon and isotope scattering but none by spins, and wave-like tunnelling between branches, on forces from r²SCAN+rVV10", "program": "The DFT code, phono3py 4.13 and FourPhonon 1.3, with our own scripts for the force constants", "known_error": "In our test of r²SCAN near 300 K on 7 crystals with such strongly damped phonons, it was typically a factor of 1.4 from the measured value, and mostly too low. None of those was a metal or a magnet, or held hydrogen."}, "notes": ["The crystal is taken as perfectly ordered, and any mixing of its elements on one kind of site, as in a solid solution, would usually lower the conductivity, and greatly if their masses differ widely.", "The conductivity is a mean over directions, for the perfect lattice as it is at 0 K, whether or not that survives to this temperature.", "The force constants were fitted to the forces in 32 randomly displaced supercells, without the long-range forces of Born charges, for which the crystal's gap in r²SCAN+rVV10 is too narrow.", "The strongest bonds set the cubic forces' share, which says little of a loosely held atom.", "The carriers' medians are weighted by the heat that each mode carries, and that of the free path needn't be the product of the other two. These medians follow whichever modes still carry the heat, so more scattering can raise them.", "Branches are counted from the lowest at each wavevector.", "The phonons' mesh has 375 wavevectors, and a listed mode's share of the heat is that of all its equivalent wavevectors together. The modes nearest Γ also stand for the longer waves that the mesh misses, so their shares, and those of the lowest frequencies, depend on the mesh.", "Tunnelling between branches is in the conductivity, and is left out of the shares of the heat and of the medians.", "The heat capacity and the diffusivity too are the vibrations' alone.", "Wavevectors q are in the reciprocal axes of the conventional cell.", "The remaining notes are on the crystal's structure and ground state.", "r²SCAN leaves the 4f electron of trivalent Ce at the Fermi level, which can make an insulator a metal. A partly filled 4f shell has several states in r²SCAN, and a calculation can end in one that is up to 0.1 eV per atom above the lowest.", "Beside the open 4f shell of trivalent Ce, Eu or Yb, the gap in r²SCAN+rVV10 usually opens at the 4f levels, and was 4 to 8 times too narrow in our tests on five oxides.", "r²SCAN+rVV10 can choose the wrong magnetic order, or give one to a crystal that really has none."], "caution": "Some of these results are doubtful; see the notes after them.", "values": {"conductivity_W_per_m_K": 1.0, "conductivity_by_axis_W_per_m_K": {"a": 0.87, "b": 0.87, "c": 1.4}, "isotopically_pure_conductivity_W_per_m_K": 1.0, "conductivity_in_100_nm_grains_W_per_m_K": 0.85, "conductivity_by_axis_within_one_100_nm_grain_W_per_m_K": {"a": 0.72, "b": 0.72, "c": 1.1}, "frequency_below_which_heat_is_carried_in_100_nm_grains_cm-1": {"50%": 45, "90%": 133}, "percent_of_heat_by_the_lowest_three_branches_in_100_nm_grains": 69, "lattice_thermal_diffusivity_mm2_per_s": 0.68, "isochoric_heat_capacity_MJ_per_m3_K": 1.51, "heat_carriers": {"median_free_path_nm": 16, "median_speed_km_per_s": 2.4, "median_lifetime_ps": 6.4, "percent_of_heat_capacity_that_carries_half_the_heat": 0.57}, "frequency_below_which_heat_is_carried_cm-1": {"50%": 36, "90%": 120}, "percent_of_heat_by_frequency_cm-1": {"0 to 20": 10, "20 to 40": 43, "40 to 60": 22, "60 to 80": 6, "80 to 100": 5, "100 to 120": 3, "120 to 140": 3, "140 to 160": 2, "over 160": 5}, "percent_of_heat_by_branch": {"1": 21, "2": 25, "3": 29, "4": 3, "5": 3, "6": 1, "7 to 66": 19}, "modes_that_carry_the_most_heat": [{"branch": 3, "at": "q = (1/5, 0, 0)", "equivalent_wavevectors": 6, "frequency_cm-1": 27, "speed_km_per_s": 4.2, "lifetime_ps": 15, "percent_of_heat": 6.8}, {"branch": 3, "at": "q = (0, 0, 1/5)", "equivalent_wavevectors": 2, "frequency_cm-1": 24, "speed_km_per_s": 4.8, "lifetime_ps": 35, "percent_of_heat": 5.3}, {"branch": 3, "at": "q = (1/5, 0, 1/5)", "equivalent_wavevectors": 6, "frequency_cm-1": 36, "speed_km_per_s": 4.2, "lifetime_ps": 10, "percent_of_heat": 3.9}, {"branch": 3, "at": "q = (0, 1/5, 1/5)", "equivalent_wavevectors": 6, "frequency_cm-1": 35, "speed_km_per_s": 4.2, "lifetime_ps": 8.8, "percent_of_heat": 3.3}, {"branch": 1, "at": "q = (1/5, 0, 0)", "equivalent_wavevectors": 6, "frequency_cm-1": 15, "speed_km_per_s": 2.4, "lifetime_ps": 21, "percent_of_heat": 3.1}, {"branch": 2, "at": "q = (0, 1/5, 1/5)", "equivalent_wavevectors": 6, "frequency_cm-1": 22, "speed_km_per_s": 2.6, "lifetime_ps": 20, "percent_of_heat": 2.9}, {"branch": 2, "at": "q = (1/5, 0, 1/5)", "equivalent_wavevectors": 6, "frequency_cm-1": 21, "speed_km_per_s": 2.6, "lifetime_ps": 20, "percent_of_heat": 2.9}, {"branch": 2, "at": "q = (1/5, 0, 0)", "equivalent_wavevectors": 6, "frequency_cm-1": 17, "speed_km_per_s": 2.7, "lifetime_ps": 15, "percent_of_heat": 2.9}], "heat_capacity_weighted_anharmonic_linewidth_percent_of_frequency": 4.3, "cubic_forces_at_classical_thermal_displacements_percent_of_harmonic": 24, "four_phonon_percent_of_heat_carrying_phonons_scattering": 9, "tunnelling_percent_of_conductivity": 19}, "structure": {"cell": {"a": 12.179, "c": 13.916}, "sites": [["Ba", "18e", 0.373, 0, 0.25], ["Ce", "6a", 0, 0, 0.25], ["Zr", "6b", 0, 0, 0], ["S", "36f", 0.0258, 0.1841, 0.3894]], "relaxed_in": "r²SCAN+rVV10", "starting_structure": "a guess, made by putting other elements into another crystal's structure, and relaxing or resizing it with learned potentials"}, "ground_state": {"method": "r²SCAN+rVV10", "program": "dft", "energy_above_hull_meV_per_atom": 0, "magnetic_order": "antiferromagnetic"}, "notes_on_the_results": {"notes": ["The forces are those of the antiferromagnetic state that was calculated, at 0 K. Its spins then have less symmetry than the crystal, so the fit averages the force constants over their domains, and misses the harmonic forces by 2.8%. Heat that the spins carry is left out, and so is their scattering of phonons. That scattering would lower the lattice's part, above all where the spins are disordered. In our test at 300 K, MnF₂, MnO and MnTe, and NiO and Fe₂O₃ with a U, came out at 0.7 to 1.4 times their measured conductivities, but Cr₂O₃ at 3.4 times.", "The conductivity would be 9% higher without four-phonon scattering, and unchanged in the relaxation-time approximation.", "Our own correction for the longest sound waves, which phono3py's mesh samples poorly, gives 12% of the conductivity.", "The grains' walls are taken to scatter every phonon. The conductivity in grains includes 0.20 W/(m K) of tunnelling, which was calculated again with the walls' scattering added to the modes' widths. The values by axis within one grain include tunnelling.", "Tunnelling isn't calculated again for the mean values without four-phonon scattering and with one isotope of each element, but is held at 0.20 W/(m K).", "By the fitted force constants, the lowest optical mode at Γ is 66 cm⁻¹, with 48% of its kinetic energy on Ce, 37% on Ba and 15% on S; and the lowest mode of the waves that double the cell, at q = (1/2, 0, 1/2), is 45 cm⁻¹, moving the atoms mostly perpendicular to c, with 53% of its kinetic energy on Ba, 19% on Ce and 19% on S. A mode can be low because its atoms are heavy, so these shares needn't show which atom is held most loosely.", "At 600 K its phonons are strongly damped. Heat then also shifts their frequencies, which is left out, and can change the value by a third or more.", "The fitted force constants give no imaginary phonon.", "Its harmonic spectrum, by frozen waves, isn't settled, since with the k-points and the smearing of the runs for the forces, and no atom moved, a moment ended 0.4 μB from its value in the relaxed crystal. So its stability isn't known, and the same may have spoilt the numbers here."]}, "run_times": {"this_property": ["Drawing of randomly displaced supercells: 3 s on 4 vCPUs (AMD EPYC).", "r²SCAN+rVV10 single point, 25 runs (spin-polarised): from 13 min (220 atoms, 2×2×2 k-mesh) to 53 min (220 atoms, 12 k-points) on 32 vCPUs (Intel Xeon), summing to 12 h.", "r²SCAN+rVV10 single point, 11 runs (spin-polarised): from 4.5 min (132 atoms, 2×2×2 k-mesh) to 47 min (176 atoms, 2×2×2 k-mesh) on 16 vCPUs, summing to 3.7 h.", "phono3py and FourPhonon, phonon Boltzmann transport with three-phonon scattering and randomly sampled four-phonon processes, after a fit of force constants to given forces (22 atoms, 375 three-phonon q-points): 7.1 min on 16 vCPUs (AMD EPYC).", "Together these used 433 vCPU-hours."]}}